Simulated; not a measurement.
{"formula": "ZnAl2SeS3", "space_group": "P1", "property": "band gap under pressure", "method": {"name": "r²SCAN, from cells of slightly less and more volume with the shape and atoms relaxed, at 0 K", "program": "dft", "known_error": "In our tests of r²SCAN on nine mostly stiff crystals without moments, the gap's dE/d ln V was on average 1.0 eV from the measured one and its dE/dP 7 meV per GPa, though a soft crystal's error per GPa can be many times that."}, "notes": ["The remaining notes are on the crystal's structure and ground state.", "The gap in r²SCAN is typically 20 to 30% too narrow, by our tests."], "caution": "Some of these results are doubtful; see the notes after them.", "values": {"gap_slope_with_pressure_meV_per_GPa": null, "gap_slope_with_log_volume_eV": null, "least_direct_gap_slope_with_log_volume_eV": null, "hydrostatic_bulk_modulus_GPa": 49.8}, "structure": {"cell": {"a": 5.372, "b": 5.39, "c": 6.426, "alpha": 113.88, "beta": 114.01, "gamma": 90.69}, "sites": [["Zn", "1a", 0, 0, 0], ["Al", "1a", 0.5086, 0.491, 0.0001], ["Al", "1a", 0.7641, 0.2562, 0.5094], ["Se", "1a", 0.3849, 0.8654, 0.2738], ["S", "1a", 0.1333, 0.1308, 0.7469], ["S", "1a", 0.6261, 0.6108, 0.747], ["S", "1a", 0.875, 0.3784, 0.2555]], "relaxed_in": "r²SCAN", "starting_structure": "a calculated one from the Open Quantum Materials Database"}, "ground_state": {"method": "r²SCAN", "program": "dft", "energy_above_hull_meV_per_atom": 8, "band_gap_eV": 3.34, "magnetic_order": "none"}, "notes_on_the_results": {"notes": ["With 2% less and more volume (steps of 0.02 in ln V), and the shape and atoms relaxed, the pressure changes by +1.04 and −0.96 GPa, which is a bulk modulus of 49.8 GPa. Each 1% of volume changes a by 0.36%, b by 0.38% and c by 0.26%, and the angles too.", "The r²SCAN gap changes by +22 meV when squeezed and by −85 meV when stretched. Those make no single slope. The squeezed side alone gives a dE/d ln V of −1.11 eV and the stretched side −4.27, and neither counts as a result.", "The least direct gap changes by +6 meV when squeezed and by −70 meV when stretched. Those make no single slope. The squeezed side alone gives a dE/d ln V of −0.29 eV and the stretched side −3.49, and neither counts as a result."]}, "run_times": {"this_property": ["r²SCAN relaxation in a fixed cell, 9 runs (7 atoms, 294 k-points): from 17 s (2 steps) to 30 s (4 steps) on 16 vCPUs (AMD EPYC), summing to 3.6 min.", "r²SCAN single point with band energies, 3 runs (7 atoms, 72 k-points, bands at 125 k-points): 22 s each on 4 vCPUs (AMD EPYC), summing to 66 s.", "Together these used 63 vCPU-minutes."]}}